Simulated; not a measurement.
{"formula": "Ti4Ni4Si7", "space_group": "I4/mmm", "property": "Bader charges", "method": {"name": "r²SCAN, with Bader's analysis of the density", "program": "our DFT code", "known_error": "In our tests on over 100 crystals, our DFT code's and VASP's mean charges of an element differed by 0.01 e in the median, and by about 0.3 e at most, in perchlorates, where our DFT code's match a calculation with all the electrons."}, "notes": ["Sites are numbered by element in the order of the structure's list, and are given only where an element's atoms differ by 0.05 e or more.", "A Bader charge is not an oxidation state: in a salt it's usually smaller, and in an alloy it also counts how the atoms share the space.", "Our own script averages the atoms' charges, and gives any maximum of the density on a bond between two like atoms of a non-metal or metalloid to those atoms.", "Electrons between the atoms, as in an electride, count as an atom's unless the density has a maximum there."], "values": {"mean_charges_e": {"Ti": 1.3, "Ni": -0.69, "Si": -0.35}, "charges_of_unlike_sites_e": {"Si1": -1.37, "Si2": -0.49, "Si3": 0.26, "Si4": -0.3}, "mean_basin_volumes_Å3": {"Ti": 10.3, "Ni": 12.0, "Si": 14.7}}, "structure": {"cell": {"a": 12.498, "c": 4.915}, "sites": [["Ti", "8h", 0.3654, 0.3654, 0], ["Ti", "8i", 0.1904, 0, 0], ["Ni", "16k", 0.1486, 0.6486, 0.25], ["Si", "4e", 0, 0, 0.2509], ["Si", "8h", 0.2052, 0.2052, 0], ["Si", "8i", 0.4066, 0, 0], ["Si", "8j", 0.2101, 0.5, 0]], "relaxed_in": "r²SCAN", "starting_structure": "a calculated one from the Materials Project"}, "ground_state": {"method": "r²SCAN", "program": "our DFT code", "energy_above_hull_meV_per_atom": 0, "magnetic_order": "none"}, "run_times": {"this_property": ["Our DFT code, r²SCAN single point with Bader charges (30 atoms, 320 k-points): 40 s on 16 vCPUs (AMD EPYC)."]}}